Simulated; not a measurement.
{"formula": "Ba3SrZn2W2O12", "space_group": "R3m", "property": "point defect", "of": {"defect": "V on Zn's site", "site": ["Zn", "3a", 0, 0, 0.1246]}, "method": {"name": "HSE06 supercell at one k-point, with the atoms held where r²SCAN left them after a search in PBEsol, and corrected for its size", "program": "VASP 6.6.1, with our DFT code for the band gap and the permittivities, and pydefect 0.10.1 for the correction", "known_error": "Twelve levels of V to Ni in five semiconductors, none an oxide or halide, lay 0.2 eV too near the valence band on average and up to 0.75."}, "notes": ["Where V has a partly filled d or f shell, its levels are less sure, since its structures and spins come from semilocal functionals, and a hybrid too can misplace such a shell.", "Only the nearest neighbours are listed, so longer bonds may be left out.", "In such a compound of W, HSE06's gap may be too wide as well as too narrow, and the levels' depths err with it.", "The remaining notes are on the crystal's structure and ground state.", "In a wide-gap oxide of Ti, V, Nb, Ta, Mo or W, the gap in r²SCAN is typically 0 to 15% below the measured edge of absorption, by our tests."], "caution": "Some of these results are doubtful; see the notes after them.", "values": {"host_band_gap_eV": 4.48, "stable_charges": [3, 2, 1, 0], "further_charges_may_be_stable": true, "transition_levels": [{"charges": "+3/+2", "above_valence_band_eV": null, "below_conduction_band_eV": null}, {"charges": "+2/+1", "above_valence_band_eV": null, "below_conduction_band_eV": null}, {"charges": "+1/0", "above_valence_band_eV": 3.44, "below_conduction_band_eV": 1.04}]}, "structure": {"cell": {"a": 5.716, "c": 27.984}, "sites": [["Ba", "3a", 0, 0, 0], ["Ba", "3a", 0, 0, 0.2499], ["Ba", "3a", 0, 0, 0.4997], ["Sr", "3a", 0, 0, 0.7498], ["Zn", "3a", 0, 0, 0.1246], ["Zn", "3a", 0, 0, 0.6251], ["W", "3a", 0, 0, 0.3756], ["W", "3a", 0, 0, 0.8739], ["O", "9b", 0.1576, 0.8424, 0.8339], ["O", "9b", 0.1599, 0.8401, 0.3362], ["O", "9b", 0.1745, 0.8255, 0.0816], ["O", "9b", 0.1748, 0.8252, 0.5806]], "relaxed_in": "r²SCAN", "starting_structure": "a calculated one from the Materials Project"}, "ground_state": {"method": "r²SCAN", "program": "our DFT code", "energy_above_hull_meV_per_atom": 6, "magnetic_order": "none"}, "notes_on_the_results": {"notes": ["Charges from +3 to −3 were calculated, in a supercell of 60 atoms whose images lie 9.9 Å apart. There, at one mean-value k-point, away from Γ, VASP relaxed 37 defect structures with PBEsol, and then, with r²SCAN, the best at each charge that the defect held. A relaxation stops, often at its first step in the second functional, once it is predicted to gain under 4 meV more in the first or 8 meV in the second, and that gain is counted. One that runs out of steps may have up to 50 meV left. The size correction (after Kumagai and Oba) uses a static permittivity of 34 to 36 by axis. Of two sites it is on the one that is lowest at a charge of +3, by 0.18 eV in PBEsol. Its other charges were started only there, and on another site its levels may differ.", "VASP then ran HSE06 on five of the defect's structures and on the perfect cell, with the atoms held. Those are the states that were stable in r²SCAN or might become so, with any other spin that lay lowest in PBEsol but that neither of the two could hold, and the hybrid hasn't tested any other charge. The valence-band top is the perfect cell's highest level, moved by r²SCAN's step from its k-point to the true top, and the gap of 4.5 eV is HSE06's by our DFT code. These values leave out spin–orbit coupling, which narrows the ground state's gap by 0.09 eV.", "The study in r²SCAN has these doubts. At a charge of −3, but for the move of the conduction-band bottom to HSE06's, electrons are bound hardly more deeply than in the perfect crystal, if at all, and may lie on the host. So that charge isn't counted. Whether a charge more negative than 0 is stable isn't known, since that turns on an energy that this method can't give. The hybrid ran only on its structures, so a level beside a charge of −3 isn't settled here either.", "As the Fermi level rises through the gap, the defect's charge goes from +3 to +2, then +1, then 0. (+1/0) lies 3.44 eV above the valence-band top and 1.04 eV below the conduction-band bottom. No negative state was found to be stable in the gap (though the crossing (0/−3) lies only 0.25 eV inside the conduction band).", "At a charge of +3, it has 6 O at 1.87 to 1.99 Å, where Zn had 6 O at 2.11 Å. At a charge of +2, with one unpaired electron and 87% of the atoms' spin on one V, it has 6 O at 1.88 to 2.06 Å, where Zn had 6 O at 2.11 Å. At a charge of +1, with two unpaired electrons and 93% of the atoms' spin on one V, it has 6 O at 2.00 to 2.06 Å, where Zn had 6 O at 2.11 Å. At a charge of 0, with three unpaired electrons and 78% of the atoms' spin on one V, it has 6 O at 2.06 Å, where Zn had 6 O at 2.11 Å.", "At a charge of +3, HSE06 leaves a force of 0.9 eV/Å, net of any in the perfect cell, on an atom, so that state might gain up to some tenths of an eV by relaxing.", "At least one of VASP's SCFs in the hybrid diverged. Our script discards such an SCF and tries again, with gentler mixing or else by direct minimisation (ALGO = All), which the inputs here may not show. A retry can fail too, or end in an electronic state that isn't the lowest.", "At one or more charges, the potentials at the distant atoms, on which the correction for the supercell's size is aligned, disagree among themselves. So that correction is unusually uncertain there, and the values that it's likeliest to spoil aren't given."]}, "run_times": {"this_property": ["Our DFT code, r²SCAN single point (20 atoms, 32 k-points): 15 s on 4 vCPUs (Intel Xeon).", "Our DFT code, HSE06 single point with band energies (20 atoms, 25 k-points, bands at 3 k-points): 63 s on 16 vCPUs (AMD EPYC).", "Our DFT code, r²SCAN single point with band energies (20 atoms, 108 k-points, bands at 4 k-points): 24 s on 4 vCPUs (Intel Xeon).", "Our DFT code, r²SCAN DFPT Γ-point phonons, permittivity and Born charges with their ground state (20 atoms, 32 k-points, further k-points of its own for the field's response): 41 s on 16 vCPUs (AMD EPYC).", "pydefect, finite-size charge corrections, 43 runs: 2 to 4 s each on 4 vCPUs, summing to 1.8 min.", "Its runs, timed or not, include those on the perfect crystal, and the semilocal search for the defect's structures."]}}